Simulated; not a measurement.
{"formula": "C8H10CdClN5O2S2", "space_group": "P2_1", "property": "orbital make-up of the electronic states", "method": {"name": "r²SCAN+rVV10, with Löwdin's projections of the states", "program": "our DFT code", "known_error": "In our tests on 61 crystals, our DFT code and VASP agreed within 0.05 eV on a centre and 1 point on a share nine times in ten, but another choice of orbitals often changes a share by 10 to 60% of itself, and typically moves a centre by 0.1 eV, or by 0.3 for an early metal's d and 0.7 for a metal's p."}, "notes": ["Our DFT code projects the states on free atoms' orbitals, made orthogonal by Löwdin's method, and our own script averages over energy, so counts and shares are approximate.", "A shell's centre is the mean energy of the middle 80% of its filled states, over all its element's atoms, and its marks are the means around their 10% and 90% points. Its count includes its share of the bonds, so a formally empty shell has one too.", "In our tests against measurement (in arXiv:1505.05245 and arXiv:2007.11150), r²SCAN put the d states of Zn and Cd 1.6 to 3.2 eV too high.", "Energies are from the valence-band top, and states are counted down to −12 eV, or −17 for Cd 4d. A shell may have gaps between its marks, so its centre is a mean and needn't be a level. Weight in a distant band can pull a mark far out, and the centre too.", "The shares of the highest filled and the lowest empty state are means over any states that are degenerate with them. Those within 0.3 eV can differ, since a flatter band nearby can outweigh that state.", "The rest of the states lies in shells that aren't named, such as most elements' outer s, or in no orbital, as between the atoms. Most metals' empty p shells aren't projected on, so their neighbours' counts and shares take in part of that weight.", "The remaining notes are on the crystal's structure and ground state.", "The gap in r²SCAN+rVV10 is typically 20 to 30% too narrow, by our tests."], "caution": "Some of these results are doubtful; see the notes after them.", "values": {"filled_shells": {"Cd 4d": {"electrons_per_atom": 10.0, "centre_eV": -7.31, "lower_mark_eV": -8.2, "upper_mark_eV": -5.9}, "C 2p": {"electrons_per_atom": 2.4, "centre_eV": -6.15, "lower_mark_eV": -10.1, "upper_mark_eV": -1.8}, "O 2p": {"electrons_per_atom": 4.7, "centre_eV": -4.17, "lower_mark_eV": -8.1, "upper_mark_eV": -1.8}, "N 2p": {"electrons_per_atom": 3.9, "centre_eV": -5.75, "lower_mark_eV": -10.0, "upper_mark_eV": -1.6}, "H 1s": {"electrons_per_atom": 0.5, "centre_eV": -7.53, "lower_mark_eV": -10.3, "upper_mark_eV": -4.4}, "S 3p": {"electrons_per_atom": 3.8, "centre_eV": -4.27, "lower_mark_eV": -8.3, "upper_mark_eV": -1.7}, "Cl 3p": {"electrons_per_atom": 5.7, "centre_eV": -2.43, "lower_mark_eV": -3.7, "upper_mark_eV": -1.7}}, "shares_within_0.3_eV_of_the_valence_band_top_percent": {"C 2p": 57, "N 2p": 23, "S 3p": 17, "Cl 3p": 1, "the rest": 2}, "shares_within_0.3_eV_of_the_conduction_band_bottom_percent": {"C 2p": 71, "S 3p": 16, "N 2p": 4, "H 1s": 1, "the rest": 8}, "shares_of_the_highest_filled_state_percent": {"C 2p": 58, "N 2p": 22, "S 3p": 17, "the rest": 2}, "shares_of_the_lowest_empty_state_percent": {"C 2p": 72, "S 3p": 14, "N 2p": 4, "H 1s": 1, "O 2p": 1, "the rest": 9}}, "structure": {"cell": {"a": 6.927, "b": 10.2, "c": 9.261, "beta": 106.72}, "sites": [["Cd", "2a", 0.0765, -0.0009, 0.436], ["C", "2a", 0.0117, 0.7584, 0.9627], ["C", "2a", 0.0399, 0.6641, 0.8663], ["C", "2a", 0.0718, 0.5864, 0.2824], ["C", "2a", 0.084, 0.715, 0.3683], ["C", "2a", 0.2231, 0.5901, 0.8772], ["C", "2a", 0.2819, 0.213, 0.2516], ["C", "2a", 0.3908, 0.4351, 0.7922], ["C", "2a", 0.4059, 0.6051, 0.9817], ["O", "2a", -0.0014, 0.723, 0.4706], ["O", "2a", 0.173, 0.8103, 0.3268], ["N", "2a", 0.0864, 0.4724, 0.3814], ["N", "2a", 0.1271, 0.1392, 0.2545], ["N", "2a", 0.2158, 0.494, 0.7705], ["N", "2a", 0.425, 0.3355, 0.7081], ["N", "2a", 0.4648, 0.2059, 0.3532], ["H", "2a", 0.0209, 0.3924, 0.3218], ["H", "2a", 0.0769, 0.0858, 0.8008], ["H", "2a", 0.1133, 0.793, 0.0671], ["H", "2a", 0.1857, 0.5843, 0.222], ["H", "2a", 0.2349, 0.4499, 0.4271], ["H", "2a", 0.3055, 0.2907, 0.6354], ["H", "2a", 0.4514, 0.6725, 0.0752], ["H", "2a", 0.4727, 0.1508, 0.4466], ["H", "2a", 0.4334, 0.8136, 0.2963], ["H", "2a", 0.4475, 0.7874, 0.6325], ["S", "2a", 0.2307, 0.3181, 0.0969], ["S", "2a", 0.4253, 0.9928, 0.0493], ["Cl", "2a", 0.4243, 0.0138, 0.6303]], "relaxed_in": "r²SCAN+rVV10", "starting_structure": "a measured one from the Crystallography Open Database"}, "ground_state": {"method": "r²SCAN+rVV10", "program": "our DFT code", "energy_above_hull_meV_per_atom": 170, "magnetic_order": "none"}, "notes_on_the_results": {"notes": ["What a shell has below the lowest energy that is counted, as in the 2s bands of N, O and F, is left out, so its count can be short. That limit may run through a band here, so the marks and centres of C 2p, N 2p and H 1s may depend on it."]}, "run_times": {"this_property": ["Our DFT code, r²SCAN+rVV10 single point with density of states (58 atoms, 36 k-points, 378-point k-mesh for the density of states): 4.8 min on 16 vCPUs (AMD EPYC)."]}}